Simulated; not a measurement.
{"formula": "Cr2FeIr", "space_group": "Pmmm", "property": "magnetic ground state among collinear orders", "method": {"name": "r²SCAN", "program": "dft", "known_error": "On metals of V to Ni other than oxides and halides in our tests, it told rightly whether a magnet has a net moment or is an antiferromagnet in 82 of 96, made strong magnets' net moments 14% too large on average, and gave moments to 13 of 22 that have no magnetic order. Its competing phases and elements may have used any of our builds. Put on one zero, their energies agreed within 0.13 meV per atom in nine of ten, but about one magnetic run in fifty ended in another state."}, "notes": ["The moments are spins alone, and a site's is that within a sphere whose radius is about 0.4 of its atom's shortest bond.", "A label such as Cr2 counts that element's sites, in the structure's order.", "The values with spin–orbit coupling rest on a further run, with no atom moved and the spins started along c. All the others leave it out.", "The polarisation is averaged over about 0.1 eV.", "Moments that are too large can reverse the polarisation's sign, as they do in iron.", "r²SCAN puts the magnetic metals Cr, Fe and Co too low in energy beside many of their compounds, so one that has been made can seem unstable, most of all where that element is among its competing phases.", "In our tests r²SCAN made most magnetic metals' net moments too large, a few by over half. A weak moment can be several times too large, and even a large one may not be real.", "r²SCAN's large moments on Cr made several metals' volumes over 5% too large in our tests."], "caution": "Some of these results are doubtful; see the notes after them.", "structure": {"cell": {"a": 3.508, "b": 3.826, "c": 4.001}, "sites": [["Cr", "1a", 0, 0, 0], ["Cr", "1f", 0.5, 0.5, 0], ["Fe", "1d", 0.5, 0, 0.5], ["Ir", "1g", 0, 0.5, 0.5]], "relaxed_in": "r²SCAN", "starting_structure": "a calculated one from the Alexandria database"}, "values": {"magnetic_order": "ferrimagnetic", "kind_of_order_is_decided_in_this_method": true, "net_moment_μB_per_formula_unit": 3.17, "magnetisation_T": 0.69, "site_moments_μB": {"Cr2": 2.81, "Cr1": -2.81, "Fe": 3.01, "Ir": 0.25}, "spin_polarisation_at_fermi_level_percent": 9, "with_spin_orbit": {"sizes_of_spin_moments_μB": {"Cr": 2.8, "Fe": 3.0, "Ir": 0.23}, "net_spin_moment_μB_per_formula_unit": 3.14}, "without_it_on_the_same_k_points": {"sizes_of_spin_moments_μB": {"Cr": 2.81, "Fe": 3.01, "Ir": 0.25}, "net_spin_moment_μB_per_formula_unit": 3.18}, "list_of_orders": [{"order": "the ground state's order (spins opposed in all of the Cr–Cr pairs at 2.60 Å, half of the Cr–Fe pairs at 2.71 Å and none of the Cr–Cr pairs at 4.00 Å)", "energy_meV_per_magnetic_atom": -459}, {"order": "spins opposed in all of the Cr–Cr pairs at 2.60 Å, half of the Cr–Fe pairs at 2.71 Å and all of the Cr–Cr pairs at 4.00 Å", "energy_meV_per_magnetic_atom": -423}, {"order": "spins opposed in half of the Cr–Cr pairs at 2.60 Å, 3/4 of the Cr–Fe pairs at 2.71 Å and none of the Cr–Cr pairs at 4.00 Å", "energy_meV_per_magnetic_atom": -351}, {"order": "Cr opposed to Fe (spins opposed in none of the Cr–Cr pairs at 2.60 Å, all of the Cr–Fe pairs at 2.71 Å and none of the Cr–Cr pairs at 4.00 Å)", "energy_meV_per_magnetic_atom": -308}, {"order": "parallel spins (1.9 μB on Cr)", "energy_meV_per_magnetic_atom": 0}]}, "ground_state": {"method": "r²SCAN", "program": "dft", "energy_above_hull_meV_per_atom": 125}, "notes_on_the_results": {"notes": ["By their coarse meshes of k-points, the list's energies can be several meV off.", "The crystal's relaxation began in space group P4/mmm with 4 atoms in the primitive cell, and didn't keep that symmetry.", "Spins are opposed in all of the Cr1–Cr2 pairs at 2.60 Å and in all of the Cr1–Fe pairs at 2.66 Å.", "This is the lowest state found from 22 collinear starts. The list's distances and energies, per Cr or Fe atom, are from rougher runs with fewer k-points, on one structure from earlier in the search, far from the final one. With the two compared states relaxed and with the full k-points, this state lies 71 meV per Cr or Fe atom below the state that parallel spins led to. Some spins of a parallel start turned over by themselves, so there is no relaxed parallel state to compare with. The list leaves out further states, from −299 up."]}}